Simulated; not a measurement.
{"property": "hyperfine couplings of a paramagnetic defect, as ESR and ENDOR would see them", "host": "hexagonal La₂O₃", "formula": "La2O3", "defect": "Co on a site of La", "symbol": "Co_La", "charge": 1, "spin_S": "5/2", "method": "Every coupling is calculated by DFT, and not measured, in the plane-wave PAW program VASP 6.6.1 (a patched build), with the tensors as in Szász, Hornos, Marsman and Gali (Phys. Rev. B 88, 075202). Each is under its method's name: the screened hybrid HSE06; DD-PBE0, an unscreened hybrid with a share of 1/ε∞ = 0.225 of exact exchange (with ε∞ from r²SCAN in our DFT code); the meta-GGA r²SCAN; or the GGA PBEsol. With less exact exchange a trapped carrier tends to spread further. The cell has 120 sites, on r²SCAN's lattice from our DFT code, with the Γ point alone, a cutoff of 400 eV and the PAW files Co_pv, La_GW and O. The starting structure and the spin came from an earlier search over sites, shapes and spins, in r²SCAN and HSE06 in our DFT code. HSE06 relaxed it at that spin, aiming at forces under 0.05 eV/Å. Each method was then made self-consistent at that one structure and spin, from HSE06's orbitals. The contact term includes VASP's perturbative term for the core's polarisation at Co and O, which VASP finds with a GGA's potential in every method. It leaves out the frozen core's polarisation at La. No quadrupole coupling is given for La, as the field gradient there depends too much on the PAW file or on spin–orbit coupling. No zero-field splitting is given, since this method can't give one for spins on heavier atoms or on separate anions. The calculation is scalar-relativistic, with no spin–orbit coupling, and so has no g shift and no orbital term. It has no vibrations either. Nuclear spins, moments and abundances are from EasySpin's table, after Stone (IAEA INDC(NDS)-0658 and 0650).", "lab_check": "For transition-metal guests' own nuclei, the method missed its check against 28 measured couplings: HSE06's median error in a coupling's size was 39%, with 8 within 30%. DD-PBE0's was 39%, r²SCAN's 51% and PBEsol's 48%. Even the 16 d³ and d⁵ ions of V to Fe, which have little orbital moment, were all too small in size in HSE06, by 30 to 57%. The 5 d⁷ and d⁸ ions of Co, Ni and Cu, whose orbital term is left out, were all too large, by 15 to 216%. For nuclei other than transition-metal guests' own, the method passed its check against 73 measured couplings of 45 centres: HSE06's median error in a coupling's size was 7%, with 65 within 30%. DD-PBE0's was 7%, r²SCAN's 10% and PBEsol's 19%. HSE06's median error in 16 measured quadrupole couplings' sizes was 8%, and 58 of 71 centres had the point group of their source's model. Signs weren't checked, and many of the measured values were read from abstracts or from others' tables. Another 8 measured centres have no finished calculation.", "known_error": "In tests in HSE06 on a few centres, the largest coupling of the atom with the most spin changed by up to 7% in a cell twice as large (5 centres, in SiC, AlN, Si₃N₄ and HfO₂), by up to 3% with a higher cutoff and finer grids (9 centres), and by under 1% when relaxed further (10). In the first two of those tests, weaker couplings changed by up to 11% and 6%. All of those were at the Γ point. For five more centres in smaller cells of InGaZnO₄, In₂O₃ and ZnO, three of them at a mean-value point, the higher cutoff and finer grids changed none by over 4%. In narrower gaps the spin reaches further, and the errors are larger: for Se⁺ in Si, in PBEsol, 512 sites on a mesh changed the nearest Si's coupling by about 20%, and a weaker one by over a factor of two. Each PAW file was tested on a few small radicals or free ions, against all-electron X2C in PySCF in the same functional, with the coupling's operator by our own code. Each isotope below has VASP's error in a for the worst test with s-like spin, and for the worst with pure p or d spin, whose a comes from polarisation alone, where there was such a test. Those errors are percentages of the all-electron HSE06 value, and a positive one lies on the side away from zero. With p or d spin, much of r²SCAN's and PBEsol's difference from HSE06 in a is this error in the core's treatment, so b and the atoms' spins compare the functionals more fairly. The field gradients weren't tested in that way. Quadrupole couplings of B, Zn, Ga, Ge and In may be somewhat off. Searching 47 defects again, with three times the random moves, found a state that was over 0.1 eV lower at 5 of their 154 stable charges (3%), all in oxides.", "definitions": "Couplings are for H = S·A·I, with the state's whole spin S, and include the sign of the isotope's magnetic moment. The isotropic part a is the contact term. The axial part b is half of the dipolar principal value of largest size, so an axial tensor has a + 2b along its axis and a − b across it. At g = 2, 28.0 MHz splits a line by 1 mT. Vzz is the electric field gradient's principal value of largest size, and η is |Vxx − Vyy|/|Vzz|. In the methods other than HSE06, b and Vzz are from the principal values whose axes lie nearest to HSE06's. An atom's spin is the net spin, in electrons, of all the space that is nearer to it than to any other atom, so a vacancy's is shared among its neighbours. The parts by angular momentum are those within its PAW sphere, which misses much of a diffuse orbital and can take in some of a neighbour's. Places are in Å from the defect's middle. They and the axes are in the Cartesian frame of the primitive cell below. A small v is a vacancy.", "notes": ["Spin lies in the d shell of Co. Except in high-spin d⁵ and octahedral d³, the missing orbital term can change its couplings by up to a factor of three, or even their sign."], "structure_in_HSE06": {"in_words": "One Co lies 0.86 Å from a 7-fold site of La, with 4 O at 1.79 to 1.84 Å.", "atoms_as_element_x_y_z_spin": ["Co 0.00 0.00 0.00 3.24", "O 0.00 -1.77 0.24 0.45", "O 1.53 0.89 0.24 0.45", "O -1.54 0.89 0.24 0.45", "O 0.00 0.00 -1.84 0.34", "La -2.03 1.16 -2.39 0.00", "La 2.03 1.16 -2.39 0.00", "La 0.00 -2.34 -2.40 0.00", "O 0.00 2.65 2.43 0.00", "O -2.29 -1.31 2.45 0.00", "O 2.30 -1.31 2.45 0.00"]}, "spin_on_all_atoms_by_element": {"HSE06": {"Co": 3.24, "La": 0.02, "O": 1.75}, "DD-PBE0": {"Co": 3.22, "La": 0.02, "O": 1.76}, "r²SCAN": {"Co": 3.13, "La": 0.04, "O": 1.83}, "PBEsol": {"Co": 3.0, "La": 0.07, "O": 1.92}}, "isotopes": {"⁵⁹Co": {"I": "7/2", "γ/2π_MHz/T": 10.077, "Q_barn": 0.42, "natural_abundance_percent": 100.0, "tests_on_radicals": {"with pure d spin": {"all_electron_a_in_HSE06_MHz": -307, "VASP's_error_percent": {"HSE06": 6, "r²SCAN": 34, "PBEsol": 7}}}}, "¹⁷O": {"I": "5/2", "γ/2π_MHz/T": -5.774, "Q_barn": -0.0256, "natural_abundance_percent": 0.038, "tests_on_radicals": {"with s-like spin": {"all_electron_a_in_HSE06_MHz": -275, "VASP's_error_percent": {"HSE06": 3, "r²SCAN": 15, "PBEsol": 6}}, "with pure p spin": {"all_electron_a_in_HSE06_MHz": -58.8, "VASP's_error_percent": {"HSE06": 5, "r²SCAN": 69, "PBEsol": 19}}, "VASP's_error_in_b_in_HSE06_percent": 2}}, "¹³⁹La": {"I": "7/2", "γ/2π_MHz/T": 6.061, "Q_barn": 0.2, "natural_abundance_percent": 99.91, "tests_on_radicals": {"with pure d spin": "none", "with s-like spin": {"all_electron_a_in_HSE06_MHz": 2920, "VASP's_error_percent": {"HSE06": -8, "r²SCAN": -11, "PBEsol": -17}}, "VASP's_error_in_b_in_HSE06_percent": -2}}}, "about_the_shells": "No symmetry was imposed on the runs. The approximate point group has those of the crystal's operations that keep the nearby atoms within 0.07 Å (0.2 Å in a flexible network, if its bonds match), and the main spins and their couplings within 15%, in HSE06 or on a mesh if one was run. Spins and tensors are averaged over it, since the supercell and its k-point often have less symmetry than the defect. Where they split like nuclei by more than that, the group found is too low. A shell is the nuclei of one element that lie about as far from the defect's middle and whose principal values match within about 5% of the largest, by symmetry or by chance. Its values are their mean, and its place, neighbours and axis are those of one of them. Only the defect's own atoms, those with the most spin and the most strongly coupled are given, and none that lies nearly as close to the defect's image in the next cell. The values are for one frozen structure, whose spin can be gathered on fewer atoms than ESR finds. A real centre that hops or tunnels between like distortions shows their average, and one on another of the host's sites may differ.", "approximate_point_group": "C3v", "shells": [{"nucleus": "⁵⁹Co", "count": 1, "role": "the defect's own and the one with the most spin in HSE06", "place_Å": "0.00 0.00 0.00", "neighbours": "4 O at 1.79 to 1.84 Å", "spin_on_each_atom": {"HSE06": 3.239, "DD-PBE0": 3.22, "r²SCAN": 3.132, "PBEsol": 3.001}, "spin_in_its_sphere_in_HSE06": {"s": -0.009, "p": 0.069, "d": 3.129}, "isotropic_a_MHz": {"HSE06": -144, "DD-PBE0": -139, "r²SCAN": -111, "PBEsol": -86.8}, "core's_part_of_a_in_HSE06_MHz": -161, "axial_b_MHz": {"HSE06": -2.61, "DD-PBE0": -2.63, "r²SCAN": -2.62, "PBEsol": -2.48}, "principal_values_in_HSE06_MHz": [-149, -141, -141], "axis_of_b_in_HSE06": "0.00 0.00 1.00", "quadrupole_coupling_eQVzz/h_MHz": {"HSE06": 72.1, "DD-PBE0": 71.6, "r²SCAN": 72.8, "PBEsol": 66.8}, "η_in_HSE06": 0.0}, {"nucleus": "¹⁷O", "count": 1, "place_Å": "0.00 0.00 -1.84", "from_the_nearest_atom_with_the_most_spin_Å": 1.84, "neighbours": "1 Co at 1.84 Å and 3 La at 2.40 Å", "spin_on_each_atom": {"HSE06": 0.335, "DD-PBE0": 0.336, "r²SCAN": 0.344, "PBEsol": 0.353}, "spin_in_its_sphere_in_HSE06": {"s": 0.01, "p": 0.294}, "isotropic_a_MHz": {"HSE06": -13.6, "DD-PBE0": -13.2, "r²SCAN": -16.5, "PBEsol": -11.0}, "core's_part_of_a_in_HSE06_MHz": 9.94, "axial_b_MHz": {"HSE06": -5.27, "DD-PBE0": -5.14, "r²SCAN": -4.5, "PBEsol": -3.76}, "principal_values_in_HSE06_MHz": [-24.1, -8.32, -8.32], "axis_of_b_in_HSE06": "0.00 0.00 1.00", "quadrupole_coupling_eQVzz/h_MHz": {"HSE06": -3.67, "DD-PBE0": -3.6, "r²SCAN": -3.13, "PBEsol": -2.87}, "η_in_HSE06": 0.0}, {"nucleus": "¹⁷O", "count": 3, "place_Å": "0.00 -1.77 0.24", "from_the_nearest_atom_with_the_most_spin_Å": 1.79, "neighbours": "1 Co at 1.79 Å and 3 La at 2.62 to 2.70 Å", "spin_on_each_atom": {"HSE06": 0.448, "DD-PBE0": 0.451, "r²SCAN": 0.457, "PBEsol": 0.467}, "spin_in_its_sphere_in_HSE06": {"s": 0.011, "p": 0.378}, "isotropic_a_MHz": {"HSE06": -14.0, "DD-PBE0": -13.4, "r²SCAN": -17.5, "PBEsol": -9.5}, "core's_part_of_a_in_HSE06_MHz": 12.8, "axial_b_MHz": {"HSE06": 2.3, "DD-PBE0": 2.28, "r²SCAN": 2.01, "PBEsol": 1.66}, "principal_values_in_HSE06_MHz": [-16.5, -16.0, -9.36], "axis_of_b_in_HSE06": "1.00 0.00 0.00", "quadrupole_coupling_eQVzz/h_MHz": {"HSE06": 2.21, "DD-PBE0": 2.2, "r²SCAN": 1.95, "PBEsol": 1.9}, "η_in_HSE06": 0.6}, {"nucleus": "¹³⁹La", "count": 3, "place_Å": "0.00 -2.34 -2.40", "from_the_nearest_atom_with_the_most_spin_Å": 3.35, "neighbours": "7 O at 2.32 to 2.72 Å", "spin_on_each_atom": {"HSE06": -0.002, "DD-PBE0": -0.001, "r²SCAN": 0.001, "PBEsol": 0.006}, "spin_in_its_sphere_in_HSE06": {"s": 0.001, "p": 0.003, "d": -0.004}, "isotropic_a_MHz": {"HSE06": 7.87, "DD-PBE0": 8.2, "r²SCAN": 8.21, "PBEsol": 8.04}, "axial_b_MHz": {"HSE06": 1.93, "DD-PBE0": 1.99, "r²SCAN": 2.28, "PBEsol": 2.73}, "principal_values_in_HSE06_MHz": [11.7, 6.16, 5.71], "axis_of_b_in_HSE06": "0.00 0.75 0.67"}, {"nucleus": "¹³⁹La", "count": 6, "place_Å": "2.00 -3.34 0.88", "from_the_nearest_atom_with_the_most_spin_Å": 3.99, "neighbours": "7 O at 2.36 to 2.67 Å", "spin_on_each_atom": {"HSE06": 0.004, "DD-PBE0": 0.004, "r²SCAN": 0.005, "PBEsol": 0.008}, "spin_in_its_sphere_in_HSE06": {"p": 0.001, "d": 0.001, "f": 0.001}, "isotropic_a_MHz": {"HSE06": 3.05, "DD-PBE0": 3.17, "r²SCAN": 4.07, "PBEsol": 4.34}, "axial_b_MHz": {"HSE06": 0.89, "DD-PBE0": 0.9, "r²SCAN": 0.96, "PBEsol": 1.07}, "principal_values_in_HSE06_MHz": [4.82, 2.26, 2.05], "axis_of_b_in_HSE06": "0.75 -0.60 0.27"}, {"nucleus": "¹³⁹La", "count": 1, "place_Å": "0.00 0.03 -5.34", "from_the_nearest_atom_with_the_most_spin_Å": 5.34, "neighbours": "7 O at 2.34 to 2.82 Å", "spin_on_each_atom": {"HSE06": 0.0, "DD-PBE0": 0.0, "r²SCAN": 0.001, "PBEsol": 0.002}, "isotropic_a_MHz": {"HSE06": -0.51, "DD-PBE0": -0.5, "r²SCAN": -0.44, "PBEsol": -0.2}, "axial_b_MHz": {"HSE06": 0.13, "DD-PBE0": 0.14, "r²SCAN": 0.14, "PBEsol": 0.17}, "principal_values_in_HSE06_MHz": [-0.65, -0.65, -0.25], "axis_of_b_in_HSE06": "0.00 0.00 1.00"}], "agreement_between_methods": {"about": "Each is against HSE06. The overlap is 1 − Σ|s − s′|/Σ(|s| + |s′|) over all atoms, and is 1 where their spins are the same. The counts and the mean are over the shells above that have a principal value of 5 MHz or more in HSE06, and the mean is of the changes' sizes, in the principal value whose axis lies nearest to that of HSE06's largest. DD-PBE0 has nearly HSE06's share of exact exchange in this host, so their agreement is little test.", "DD-PBE0": {"overlap_of_the_atoms'_spins": 1.0, "shells_with_the_same_sign_of_a": "4 of 4", "same_strongest_shell": true, "mean_change_in_the_largest_principal_value_percent": 3}, "r²SCAN": {"overlap_of_the_atoms'_spins": 0.98, "shells_with_the_same_sign_of_a": "4 of 4", "same_strongest_shell": true, "mean_change_in_the_largest_principal_value_percent": 14}, "PBEsol": {"overlap_of_the_atoms'_spins": 0.95, "shells_with_the_same_sign_of_a": "4 of 4", "same_strongest_shell": true, "mean_change_in_the_largest_principal_value_percent": 28}}, "host_crystal": {"space_group": "P-3m1", "primitive_cell_Å": ["3.9352 0.0000 0.0000", "-1.9676 3.4080 0.0000", "0.0000 0.0000 6.1270"], "supercell_matrix": [[2, 4, 0], [2, -2, 0], [-1, -2, -2]], "nearest_image_Å": 13.6}, "run_times": ["a rough start in PBEsol or PBEsol+U, an HSE06 relaxation, and the couplings in HSE06 and then in the three other methods, in VASP (120 atoms): 25,939 s on 16 vCPUs (AMD EPYC)."]}